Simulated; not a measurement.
{"formula": "NaCa2IO6", "space_group": "P2_1/c", "property": "point defect", "of": {"defect": "F on O's site", "site": ["O", "4e", 0.2636, 0.7333, 0.4276]}, "method": {"name": "r²SCAN supercell at one k-point, searched from several starting structures in PBEsol, corrected for its size, and set against HSE06's band edges", "program": "VASP 6.6.1, with our DFT code for the band edges and the permittivity, and pydefect 0.10.1 for the correction"}, "notes": ["Charges from +1 to −1 were calculated, in a supercell of 80 atoms whose images lie 11.0 Å apart. There, at one mean-value k-point, away from Γ, VASP relaxed twelve defect structures with PBEsol, and then, with r²SCAN, the best at each charge that the defect held. A relaxation stops, often at its first step in the second functional, once it is predicted to gain under 4 meV more in the first or 8 meV in the second, and that gain is counted. One that runs out of steps may have up to 50 meV left. The size correction (after Kumagai and Oba) uses a static permittivity of 8.8 to 12.4 by axis. Of three sites it is on the one that is lowest at a charge of +1, by 0.07 and 0.17 eV in PBEsol. Its other charges were started only there, and on another site its levels may differ.", "The remaining notes are on the crystal's structure and ground state.", "The gap in r²SCAN is typically 20 to 30% too narrow, by our tests."], "caution": "Some of these results are doubtful; see the notes after them.", "values": {"host_band_gap_eV": 4.89, "stable_charges": [1, 0, -1], "transition_levels": [{"charges": "+1/0", "above_valence_band_eV": 3.0, "below_conduction_band_eV": 1.89}, {"charges": "0/-1", "above_valence_band_eV": 3.35, "below_conduction_band_eV": 1.54}], "formation_energy_with_fermi_level_at_valence_band_top_eV": {"+1": -0.96, "0": 2.03, "-1": 5.39}, "formation_energy_with_fermi_level_in_mid_gap_eV": 1.48, "growth_for_these_energies": {"chemical_potentials_from_elements_at_0_K_eV": {"F": -3.72, "O": -0.93}, "in_equilibrium_with": ["I₂ gas at 1000 K and 1 bar", "solid Na₅IO₆ from the Materials Project", "solid CaO from the Materials Project", "solid NaF from the Materials Project"]}, "unpaired_electrons": {"+1": 0, "0": 1, "-1": 0}, "capture_of_a_carrier": {"charge_before": 0, "captures": "hole", "zero_phonon_line_eV": 3.0, "relaxation_energy_eV": 1.5, "mean_phonon_energy_meV": 58, "huang_rhys_factor": 25.8, "classical_barrier_to_nonradiative_capture_eV": 0.37, "emission_peak_if_radiative_eV": 1.5, "emission_width_at_300_K_eV": 0.77}}, "structure": {"cell": {"a": 5.517, "b": 5.797, "c": 9.566, "beta": 124.07}, "sites": [["Na", "2a", 0, 0, 0], ["Ca", "4e", 0.2246, 0.0593, 0.7436], ["I", "2d", 0.5, 0, 0.5], ["O", "4e", 0.1769, 0.1749, 0.4543], ["O", "4e", 0.2636, 0.7333, 0.4276], ["O", "4e", 0.3933, 0.0565, 0.2789]], "relaxed_in": "r²SCAN", "starting_structure": "a calculated one from the Materials Project"}, "ground_state": {"method": "r²SCAN", "program": "our DFT code", "energy_above_hull_meV_per_atom": 0, "magnetic_order": "none"}, "notes_on_the_results": {"notes": ["Aligned by the mean electrostatic potential, HSE06's valence-band top lies 0.84 eV below r²SCAN's, and its conduction-band bottom 0.38 eV above r²SCAN's, whose gap is 3.66 eV with the supercell's settings. These values leave out spin–orbit coupling, which hardly changes the ground state's gap. Unless it is said below, a deep level stays put while those edges move, so its depth changes by that edge's shift.", "At a charge of +1, it has 1 I at 2.13 Å, 1 Na at 2.35 Å and 2 Ca at 2.41 to 2.65 Å, where O had 1 I at 1.89 Å, 1 Na at 2.36 Å and 2 Ca at 2.37 to 2.54 Å. At a charge of 0, with one unpaired electron and 90% of the atoms' spin on one I and four O, it has 1 Na at 2.15 Å, 2 Ca at 2.27 to 2.45 Å and 1 I at 2.42 Å, where O had 1 I at 1.89 Å, 1 Na at 2.36 Å and 2 Ca at 2.37 to 2.54 Å, and lies 0.4 Å off the site. At a charge of −1, it has 1 Na at 2.07 Å and 2 Ca at 2.19 to 2.37 Å, where O had 1 I at 1.89 Å, 1 Na at 2.36 Å and 2 Ca at 2.37 to 2.54 Å (of which 1 I is now 2.59 Å away), and lies 0.6 Å off the site.", "By these energies the crystal can't form from I₂ and O₂ at 1000 K and 1 bar (−1.06 eV for I and −1.10 eV for O), so the growth that needs the least of those gases is taken, whether or not it is the best.", "At a charge of 0 the defect can capture a hole from the valence-band top, which frees 3.00 eV. The atoms then move, by 2.6 amu^½ Å in mass-weighted distance, and give 1.50 eV to phonons, so the emission peaks at 1.50 eV. Of that relaxation, 0.39 eV is the correction for the cell's size, mostly for the ions' polarisation beyond it. The motion and its forces are only those within the cell. By the forces that set off that motion, the phonons' mean energy is 58 meV, and so the Huang–Rhys factor is 26. That makes the band 0.69 eV wide at half its height in the cold, and 0.77 eV at 300 K. The two states' parabolas cross 0.37 eV up, which is the classical barrier to capture without light. Any error in HSE06's gap passes into these energies. Stiff modes rule the phonons' mean energy, so the Huang–Rhys factor is a lower bound. The hole is taken from its band's edge, though by this method it first traps itself in this crystal, by 0.91 eV, which would lower the zero-phonon line by as much. In our tests in GaN, this method's emission peaks were 0.15 to 0.9 eV too low.", "With the Fermi level less than 0.96 eV above the valence-band top its energy is below zero, so it would form until it had pushed the Fermi level back.", "Only the nearest neighbours are listed, so longer bonds may be left out. HSE06 often makes so wide a gap too narrow, by a few tenths of an eV or, in the widest, by over 2 eV, so levels may lie further from one edge or both than is given, and one just inside the true gap may be missed. The edges' error also passes into the formation energies of charged states, and of those with a shallow or localised carrier."], "on_the_method": {"known_error": "Twenty donors' levels were 0.15 eV from measured ones on average, but the seven deeper than 0.1 eV were 0.4 off and the worst 1.4; formation energies were 0.5 eV off for Schottky and Frenkel pairs, nearly all in halides, and a like calculation of neutral oxygen vacancies was 0.8 eV off."}}, "run_times": {"this_property": ["Our DFT code, r²SCAN single point (20 atoms, 36 k-points): 14 s on 4 vCPUs (Intel Xeon).", "Our DFT code, HSE06 single point with band energies (20 atoms, 24 k-points, bands at 3 k-points): 67 s on 16 vCPUs (Intel Xeon).", "Our DFT code, r²SCAN single point with band energies (20 atoms, 72 k-points, bands at 4 k-points): 19 s on 4 vCPUs (Intel Xeon).", "Our DFT code, r²SCAN DFPT Γ-point phonons, permittivity and Born charges with their ground state (20 atoms, 36 k-points, further k-points of its own for the field's response): 41 s on 16 vCPUs (AMD EPYC).", "pydefect, finite-size charge corrections, 13 runs: 2 to 3 s each on 4 vCPUs (AMD EPYC), summing to 31 s.", "Its runs, timed or not, include those on the perfect crystal, and any on an element, but not those behind its hull of competing phases."]}}